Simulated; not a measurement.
{"formula": "Rb2BeO2", "space_group": "C2/m", "property": "elastic stiffness", "method": {"name": "r²SCAN, from the stresses under strains of about 1% with the atoms relaxed, at 0 K", "program": "dft", "known_error": "In our tests of r²SCAN on semiconductors and insulators without moments, the bulk modulus was typically 6% from the measured one (167 crystals), and the shear modulus 4%, mostly too high (57)."}, "notes": ["The constants are the independent ones, in Voigt's notation, with x along a and y in the plane of a and b.", "The remaining notes are on the crystal's structure and ground state.", "The gap in r²SCAN is typically 20 to 30% too narrow, by our tests."], "caution": "Some of these results are doubtful; see the notes after them.", "values": {"bulk_modulus_GPa": null, "shear_modulus_GPa": null, "young_modulus_GPa": null, "poisson_ratio": null, "elastically_stable": false, "elastic_constants_GPa": {"C11": 42.9, "C12": 11.8, "C13": 12.0, "C22": 56.6, "C23": 27.5, "C33": 46.1, "C44": 0.6, "C55": 10.0, "C66": 2.5, "C15": -6.6, "C25": -0.2, "C35": -4.1, "C46": -2.5}, "density_g_per_cm3": 3.54}, "structure": {"cell": {"a": 11.849, "b": 5.505, "c": 8.414, "beta": 133.51}, "sites": [["Rb", "4i", 0.1226, 0, 0.4498], ["Rb", "4i", 0.279, 0, 0.1856], ["Be", "4i", 0.4705, 0, 0.8543], ["O", "4i", 0.3618, 0, 0.9046], ["O", "4i", 0.4227, 0, 0.6369]], "relaxed_in": "r²SCAN", "starting_structure": "a calculated one from the Open Quantum Materials Database"}, "ground_state": {"method": "r²SCAN", "program": "dft", "energy_above_hull_meV_per_atom": 13, "magnetic_order": "none"}, "notes_on_the_results": {"notes": ["The crystal is mechanically unstable, and has no moduli: a strain in the proportions ε₄ = 1, ε₆ = 0.7 lowers its energy. That strain's stiffness is so near zero that a small error could reverse this.", "The remaining notes are on the crystal's structure and ground state.", "The crystal lies 13 meV per atom above another structure of this formula, one built by analogy with a form of K₂BeO₂, in space group P2_1/c."]}, "run_times": {"this_property": ["r²SCAN relaxation in a fixed cell for the elastic constants, 9 runs (10 atoms, 96 k-points): from 6 s (1 step) to 23 s (4 steps) on 16 vCPUs (Intel Xeon), summing to 1.9 min."]}}